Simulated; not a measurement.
{"material": "amorphous B₈₀H₂₀ at 1.748 g/cm³", "nominal_atomic_percent": {"B": 80.0, "H": 20.0}, "how_its_cells_were_made": "Learned potentials (NEPs) cooled 6 melts of about 115 atoms (starting temperature 2100 to 2300 K) at 4.7 to 20 K/ps, at the stated density. Of several coolings of each, the amorphous one of lowest energy was annealed by the learned potential PET-MAD. The amorphous ones were 6 from NEP89. VASP, in r²SCAN+rVV10 without spin, then relaxed each glass's atoms at 0 K. Springs hindered gas molecules from forming while it was hot. The density is an input. So fast a quench leaves far more dangling bonds than a real film has, and the composition may really crystallise or unmix.", "caution": "Some of these results are doubtful; see the notes after them.", "cell": "Number 1 of 6. One cell's values scatter about the glass's.", "atoms_in_the_cell": {"B": 93, "H": 23}, "structure": {"method": "A learned potential's quench, last relaxed in r²SCAN+rVV10 by our DFT code.", "cubic_cell_side_angstrom": 9.923, "positions_angstrom": {"B": [[6.91, 4.54, 7.22], [1.91, 9.48, 4.53], [9.24, 3.07, 3.36], [4.27, 1.28, 5.82], [0.0, 4.66, 2.96], [2.87, 5.35, 6.0], [1.48, 0.08, 9.55], [1.99, 7.56, 5.04], [4.21, 1.06, 0.22], [4.68, 4.92, 3.01], [3.61, 6.9, 5.16], [0.9, 9.54, 2.77], [1.95, 4.71, 9.09], [5.63, 4.94, 1.54], [1.16, 1.56, 6.87], [5.71, 4.17, 8.62], [1.64, 1.53, 8.49], [8.14, 5.84, 7.83], [4.41, 6.99, 9.82], [2.69, 6.7, 1.11], [0.73, 0.12, 5.93], [2.16, 3.02, 4.3], [9.05, 9.75, 5.19], [2.67, 5.87, 7.64], [0.46, 0.52, 4.22], [3.03, 5.45, 2.52], [7.04, 7.19, 8.32], [3.15, 5.38, 0.23], [9.01, 8.02, 4.62], [6.55, 4.78, 0.09], [1.08, 5.93, 8.18], [4.84, 5.15, 9.9], [3.02, 0.32, 8.69], [6.81, 6.27, 6.97], [0.59, 2.14, 4.16], [5.45, 5.22, 7.09], [1.74, 4.43, 5.26], [4.23, 6.55, 3.55], [4.64, 8.03, 2.68], [3.05, 9.68, 0.57], [3.71, 8.19, 1.14], [4.36, 4.61, 5.85], [7.7, 6.02, 9.58], [1.82, 4.67, 3.49], [2.09, 7.32, 8.21], [7.62, 4.33, 8.78], [4.01, 0.93, 3.11], [9.7, 5.92, 7.13], [0.29, 7.0, 5.78], [4.89, 9.44, 5.41], [1.5, 8.44, 6.52], [4.07, 4.22, 1.37], [5.82, 3.72, 6.0], [4.07, 6.11, 6.73], [3.02, 7.4, 2.57], [5.45, 7.88, 1.1], [9.91, 8.03, 2.88], [3.11, 8.66, 5.73], [5.9, 1.15, 8.02], [5.53, 0.37, 6.68], [1.05, 2.84, 5.71], [8.89, 4.46, 4.39], [6.03, 6.39, 0.54], [4.43, 8.05, 6.53], [1.72, 6.31, 9.69], [5.63, 2.15, 6.64], [1.04, 3.22, 2.91], [5.85, 1.17, 9.72], [1.58, 0.49, 1.38], [3.36, 2.1, 8.86], [3.5, 0.25, 4.6], [5.52, 2.37, 4.84], [4.81, 9.41, 3.66], [5.01, 2.66, 8.24], [5.51, 7.07, 7.36], [1.97, 2.97, 9.52], [0.55, 7.06, 4.14], [1.88, 2.26, 1.27], [3.49, 2.66, 0.74], [3.85, 7.32, 8.22], [3.24, 1.16, 1.66], [3.75, 2.12, 4.35], [2.94, 8.74, 7.62], [5.8, 6.53, 2.5], [9.64, 8.67, 6.41], [4.15, 1.31, 7.51], [0.77, 1.63, 0.1], [1.69, 8.05, 3.33], [0.47, 5.39, 4.51], [9.15, 9.47, 3.46], [4.78, 3.84, 4.4], [0.08, 4.34, 5.78], [9.25, 2.92, 5.13]], "H": [[8.57, 6.31, 0.41], [8.43, 2.31, 5.74], [7.98, 7.44, 4.67], [7.25, 8.34, 8.54], [9.46, 7.46, 1.94], [1.35, 6.9, 0.88], [8.43, 2.56, 2.65], [6.79, 1.4, 0.51], [7.83, 5.0, 4.47], [0.77, 9.11, 9.2], [9.63, 5.25, 1.97], [9.69, 4.57, 6.97], [6.4, 1.77, 4.32], [8.35, 3.43, 9.04], [8.05, 0.35, 5.51], [6.85, 6.62, 3.04], [9.03, 8.55, 7.42], [5.33, 0.53, 3.07], [8.22, 9.91, 2.86], [6.66, 4.14, 1.28], [6.16, 8.79, 0.79], [9.53, 1.83, 0.19], [1.19, 3.26, 1.66]]}}, "density": {"method": "It's an input.", "g_per_cm3": 1.75}, "pressure": {"method": "The static pressure at that density, in r²SCAN+rVV10 by our DFT code.", "known_error": "It was within 1.5 GPa of VASP's in 19 films. It depends on the quench, and isn't a prediction of a deposited film's stress.", "gpa": -1.5}, "thermal_conductivity": {"method": "Calculated by the harmonic theory of Allen and Feldman, in r²SCAN+rVV10 without spin, by our plane-wave PAW DFT code. That relaxed the cell's atoms again at its volume, to 0.003 eV/Å, and found its force constants by perturbation theory, at 500 eV and the k-point (¼, ¼, ¼). They were interpolated to 4×4×4 wavevectors. The long-ranged forces of the Born charges are left out in this cell, and the levels there are smeared by 0.05 eV. A mode's diffusivity sums its couplings to the others by the heat flux, and we gave that sum's delta function a Gaussian's standard deviation of 2 meV, which is four spacings of the lower half of the modes. The modes have Bose–Einstein statistics, and the structure is frozen at every temperature. Anharmonicity, the long free paths of sound waves, any electrons' heat and a film's interfaces are left out.", "known_error": "It failed its check, and can read far too low. For 17 films of silicon nitride, silicon and carbon at room temperature, it gave a median 0.7 of the measured value, and 0.4 to 1.0 for eight in ten. It told them apart no better than one constant does. Hydrogenated silicon came out at a third of the measured value, and a bulk diamond-like carbon at under a tenth. Three carbon films read 0.8 to 1.5 at room temperature, and 0.4 to 0.9 at 100 K.", "cautions": ["Some of these results are doubtful; see the notes after them."], "at_300_k_w_per_m_k": 0.828, "along_x_y_and_z_at_300_k_w_per_m_k": [0.35, 1.08, 1.05], "by_temperature_w_per_m_k": {"100 K": 0.314, "150 K": 0.478, "200 K": 0.62, "250 K": 0.736, "300 K": 0.828, "400 K": 0.954, "500 K": 1.03, "600 K": 1.08}, "notes_on_the_results": {"cautions": ["In this cell, halving or doubling the Gaussian changes the value at 300 K by 12%.", "In this cell, halving or doubling the Gaussian changes the value at 100 K by 33%.", "Its response to a field was very uneven, or off by over 10% by the program's estimate, so it was run again without the field."]}}, "notes_on_the_results": {"caution": ["Some or all of this glass's cells have partly unmixed, into domains about as wide as a cell. So the values can depend on the cell's size, and needn't be a uniform glass's."]}, "run_times": ["r²SCAN+rVV10 relaxation, perturbation theory with a field and Allen–Feldman sums in our DFT code (116 atoms): 445 s on 16 vCPUs (AMD EPYC).", "r²SCAN+rVV10 relaxation, perturbation theory and Allen–Feldman sums in our DFT code (116 atoms): 346 s on 16 vCPUs (AMD EPYC)."]}